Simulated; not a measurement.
{"formula": "BiTeI", "space_group": "P2_1/m", "property": "point defect", "of": {"defect": "Te vacancy"}, "method": {"name": "DD-RSH-CAM supercell at one k-point, with the atoms held where r²SCAN+rVV10 left them after a search in PBEsol, and corrected for its size", "program": "VASP 6.6.1, with our DFT code for the band gap and the permittivities, and pydefect 0.10.1 for the correction", "known_error": "Seven anion vacancies' levels were 0.2 eV from measured ones on average."}, "notes": ["Charges from +2 to −2 were calculated, in a supercell of 48 atoms whose images lie 13.5 Å apart. There, at one mean-value k-point, away from Γ, VASP relaxed 14 defect structures with PBEsol, and then, with r²SCAN+rVV10, the best at each charge that the defect held. A relaxation stops, often at its first step in the second functional, once it is predicted to gain under 4 meV more in the first or 8 meV in the second, and that gain is counted. One that runs out of steps may have up to 50 meV left. The size correction (after Kumagai and Oba) uses a static permittivity of 8 to 36 by axis.", "Only the nearest neighbours are listed, so longer bonds may be left out.", "The remaining notes are on the crystal's structure and ground state.", "Without spin–orbit coupling, the gap in r²SCAN+rVV10 of a compound of Pb, Bi or Po can be far wider than the real one, as it is in PbTe and Bi₂Te₃.", "With spin–orbit coupling a gap in r²SCAN+rVV10 is usually too narrow, so it needn't be nearer the real one than the gap without."], "caution": "Some of these results are doubtful; see the notes after them.", "structure": {"cell": {"a": 6.97, "b": 4.36, "c": 7.677, "beta": 90.81}, "sites": [["Bi", "2e", 0.0129, 0.25, 0.2288], ["Te", "2e", 0.7359, 0.25, 0.9208], ["I", "2e", 0.273, 0.25, 0.5887]], "relaxed_in": "r²SCAN+rVV10", "starting_structure": "a calculated one from the Alexandria database"}, "values": {"host_band_gap_eV": 1.81, "stable_charges": [2, 0, -2], "further_charges_may_be_stable": true, "transition_levels": [{"charges": "+2/0", "above_valence_band_eV": 0.62, "below_conduction_band_eV": 1.19}, {"charges": "0/-2", "above_valence_band_eV": 1.29, "below_conduction_band_eV": 0.52}]}, "ground_state": {"method": "r²SCAN+rVV10", "program": "our DFT code", "energy_above_hull_meV_per_atom": 10, "magnetic_order": "none"}, "notes_on_the_results": {"notes": ["VASP then ran DD-RSH-CAM on five of the defect's structures and on the perfect cell, with the atoms held. Those are the states that were stable in r²SCAN or might become so, and the hybrid hasn't tested any other charge. The valence-band top is the perfect cell's highest level, moved by r²SCAN's step from its k-point to the true top, and the gap of 1.8 eV is DD-RSH-CAM's by our DFT code. These values leave out spin–orbit coupling, which narrows the ground state's gap by 1.02 eV. DD-RSH-CAM's share of exact exchange falls from 100% at short range to 10% at long range, which is the inverse of the crystal's electronic permittivity, and is half way between at 0.4 Å.", "As the Fermi level rises through the gap, the defect's charge goes from +2 to 0, then −2. (+2/0) lies 0.62 eV above the valence-band top and 1.19 eV below the conduction-band bottom. It takes more than one electron at once (negative U), and there the charge +1 lies 0.14 eV higher. (0/−2) lies 1.29 eV above the valence-band top and 0.52 eV below the conduction-band bottom. It takes more than one electron at once (negative U), and there the charge −1 lies 0.21 eV higher.", "Counting from the valence-band top, the study from r²SCAN+rVV10's energies, in HSE06's gap of 1.7 eV, has (+2/0) at 0.48 eV; (0/−2) at 1.25 eV. That puts (+2/0) 1.25 eV and (0/−2) 0.48 eV below HSE06's conduction-band bottom.", "At a charge of +2, its 3 nearest Bi (at first 3.03 Å away) move about 0.3 Å outwards. At a charge of 0, its 3 nearest Bi (at first 3.03 Å away) move by up to 0.4 Å inwards. At a charge of −2, one Bi atom nearby moves 2.2 Å towards the site, and then has 1 Te at 2.94 Å and 2 Bi at 3.02 to 3.11 Å.", "The study in r²SCAN has these doubts, which the hybrid hasn't tested. With the Fermi level at the valence-band top, I on Te's site and a distant vacancy of I together cost 0.8 eV less, so there this vacancy may turn into such a pair. With the Fermi level at the conduction-band bottom, Bi on Te's site and a distant vacancy of Bi together cost 0.6 eV less, so there this vacancy may turn into such a pair.", "The remaining notes are on the crystal's structure and ground state.", "The crystal lies 10 meV per atom above another structure of this formula, one from the Materials Project in space group P3m1."]}, "run_times": {"this_property": ["Our DFT code, r²SCAN DFPT permittivity and Born charges with their ground state (6 atoms, 72 k-points, 270-point k-mesh for the density and further k-points of its own for the field's response): 38 s on 16 vCPUs (AMD EPYC).", "Our DFT code, RPA@r²SCAN dielectric matrix at one q-point with its ground state (6 atoms, 2 k-points, 973 empty bands, 150 eV screening cutoff): 10 s on 16 vCPUs (AMD EPYC).", "Our DFT code, DD-RSH-CAM single point (6 atoms, 72 k-points): 2.4 min on 16 vCPUs (Intel Xeon).", "Our DFT code, DD-RSH-CAM's screened stand-in single point with band energies (6 atoms, 72 k-points, bands at 6 k-points): 2.8 min on 16 vCPUs (Intel Xeon).", "Our DFT code, r²SCAN single point, 2 runs (6 atoms): 10 s (48 k-points) and 14 s (168 k-points) on 4 vCPUs (Intel Xeon).", "Our DFT code, r²SCAN single point with band energies, 4 runs (6 atoms): from 11 s (105 k-points, bands at 4 k-points) to 26 s (48 k-points, bands at 95 k-points) on 4 vCPUs (Intel Xeon), summing to 65 s.", "Our DFT code, HSE06 single point with band energies (6 atoms, 48 k-points, bands at 5 k-points): 60 s on 16 vCPUs (AMD EPYC).", "Our DFT code, r²SCAN DFPT Γ-point phonons, permittivity and Born charges with their ground state (6 atoms, 72 k-points, 270-point k-mesh for the density and further k-points of its own for the field's response): 55 s on 16 vCPUs (AMD EPYC).", "pydefect, finite-size charge corrections, 18 runs: 2 to 4 s each on 4 vCPUs, summing to 43 s.", "Its runs, timed or not, include those on the perfect crystal, and the semilocal search for the defect's structures."]}}